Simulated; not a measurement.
{"material": "ZrO2 with La on 12.5% of the cation sites and Nb on 12.5% of the cation sites, stress-free", "series": ["Fluorite oxides with 4 La on cation sites and 4 Nb on cation sites, in a cell of 32 formula units, stress-free: the host changes", "ZrO2 with 4 X on cation sites and 4 Nb on cation sites, in a cell of 32 formula units, stress-free: the element X changes", "ZrO2 with n La on cation sites and n Nb on cation sites, in a cell of 32 formula units, stress-free: the number n changes"], "method": "Plane-wave PAW DFT in our DFT code, with static nuclei, in a neutral periodic cell of 32 formula units, Zr24La4Nb4O64. Structures were searched with the learned potential PET-MAD, which also proposed the steps, and relaxed on r²SCAN+rVV10's forces at the k-point (¼, ¼, ¼). Values in r²SCAN, PBEsol and LDA are each relaxed again in that functional, on its own lattice, and HSE06's are single points on the r²SCAN+rVV10 structures. Energies, gaps and charges are taken on four k-points that include Γ, after a search for lower electronic states, which also tries spin in the main method, and in the others if the gap is narrow. A gap is between the last filled and the first empty level there, a defect's included. The smooth cutoff is centred at 570 eV, or 510 eV in HSE06. The cell's edges are free and its angles held. The polar phase's long axis is a, its polar and spacer layers alternate along b, and its polar axis is c. Space groups are those of the pure oxides. The starting state was tested for a plateau by relaxing its atoms further, towards 0.001 eV/Å, and then its cell if they moved, and any fall of over 0.5 meV per formula unit was kept. The reversed states and any minimum on a route weren't tested so. The cations are in one fixed quasi-random arrangement. Coordinations are Hoppe's effective ones, with their weighted bond lengths. The dopants' and vacancies' sites aren't searched again in the reversed state, so it can differ in energy. Uniform reversal is a climbing elastic band on which the rows of anions along c are held in step, as is the ions' net shift along a and b. The atoms are otherwise free. A barrier is its top over the starting state. That top wasn't tested for a second unstable direction, so a lower way may lie beside it. The polarisation is half the charge that a reversal moves along c, by Berry phases. Those phases, and the images' and the reversed state's energies, are at (¼, ¼, ¼). The steepest slope is the field along c at which the band's own path would run downhill throughout. Nothing is relaxed in a field, so it only estimates the intrinsic coercive field. Real films switch by nuclei and moving walls, at lower fields. The free path holds no atoms, and its barrier depends on the cell's size. It was searched with PET-MAD, on which its way between the saddles rests. The other methods have only the saddle that is highest in the main one.", "known_errors": ["The checks against measurements give mean differences, for r²SCAN+rVV10 unless another method is named. Our marks were set beforehand. A value's is in brackets, and changes between compositions or stresses have to be within 50% of their size, with 80% going the right way.", "The polarisation by the tetragonal route, against spontaneous ones inferred from Y-doped HfO2 films: 12% off on 3 values (mark 20%). This met our marks.", "That polarisation, against √3 times the remanent one of (111) HfO2 films with Ce, Y or Zr: 2.1 times as large on 5 values (mark 20%); the changes are 46% off; 2 of 2 go the right way. This missed our marks. A remanent value counts only the part of a film that is polar and switches.", "The steepest slope of a uniform reversal's energy against its polarisation, on the route where it's least, against the coercive fields along c of (111) HfO2 films with Ce, Y or Zr: 7.7 times as large on 5 values (mark 50%). This missed our marks. Films switch by nuclei and moving walls.", "Barriers have no measured values. Other dopants weren't checked, nor the effects of vacancies or strain.", "VASP's r²SCAN+rVV10 differs by 4% on 22 barriers (of 74 meV per formula unit on average).", "In undoped crystals, on 24 barriers (of 106 meV per formula unit on average), the differences from the RPA are 5% for r²SCAN+rVV10, 7% for r²SCAN, 5% for PBEsol, 9% for LDA and 12% for HSE06.", "The free path is searched twice, the second time harder, and the lower sound one is kept. ", "Our DFT code warns that the Berry phases' mesh is coarse, but 2×2×4 k-points changed 15 polarisations by 0.3% at most.", "Another quasi-random arrangement of the dopants changed 48 uniform barriers by 11% on average, and 37 meV per formula unit at most."], "doubts": ["Some of these results are doubtful; see the notes after them."], "starting_state": {"r²SCAN+rVV10": {"a_b_c_A": [5.363, 5.127, 5.174], "volume_per_cation_site_A3": 35.57, "by_element": {"La": {"coordination": 7.2, "bond_A": 2.4, "bader_charge_e": 2.16}, "Zr": {"coordination": 6.3, "bond_A": 2.14, "bader_charge_e": 2.69}, "Nb": {"coordination": 5.3, "bond_A": 1.971, "bader_charge_e": 2.85}, "O": {"coordination": 2.9, "bond_A": 2.123, "bader_charge_e": -1.32}}, "mean_anion_shifts_from_fluorite_A": {"tetragonal_along_a": 0.358, "polar_along_c": 0.159, "antipolar_along_c": 0.178}}, "gap_eV": {"r²SCAN+rVV10": 3.65, "HSE06": 4.74}}, "uniform_reversal": {"by the tetragonal structure": {"motion": "The threefold oxygens go back through their fluorite sites, and the same layers end polar.", "barrier_meV_per_formula_unit": {"r²SCAN+rVV10": 13.6, "PBEsol": 13.2, "LDA": 8.4, "HSE06": 20.2}, "polarisation_uC_per_cm2": {"r²SCAN+rVV10": 37.8, "PBEsol": 39.5, "LDA": 45.3}, "steepest_slope_as_a_field_there_and_back_MV_per_cm": {"r²SCAN+rVV10": [5.4, 5.6], "PBEsol": [5.3, 5.8], "LDA": [6.6, 6.7]}, "reversed_state's_energy_meV_per_formula_unit": {"r²SCAN+rVV10": -2.5, "PBEsol": -3.0, "LDA": -5.0}, "r²SCAN+rVV10": {"band": "It began as a straight one by the undistorted tetragonal structure, since a band by way of the relaxed tetragonal minimum was higher.", "note": "A structure on the way lies below both polar states, so they're only metastable against it.", "anions'_mean_travel_against_the_cations_A": 0.419, "effective_charge_of_an_anion_over_that_travel_e": -2.0, "images": {"charge_switched_uC_per_cm2": [0.0, 5.3, 11.3, 18.6, 27.0, 33.6, 39.3, 46.6, 55.4, 59.4, 64.5, 70.1, 75.6], "energy_meV_per_formula_unit": [0.0, 0.7, 1.0, -1.8, -6.7, -5.6, 0.7, 8.8, 13.5, 12.4, 7.5, 0.7, -2.5], "largest_force_left_eV_per_A": 0.05}}, "top": {"r²SCAN+rVV10": {"a_b_c_A": [5.329, 5.147, 5.154], "volume_per_cation_site_A3": 35.34, "by_element": {"La": {"coordination": 7.2, "bond_A": 2.4, "bader_charge_e": 2.16}, "Zr": {"coordination": 6.2, "bond_A": 2.139, "bader_charge_e": 2.69}, "Nb": {"coordination": 5.0, "bond_A": 1.967, "bader_charge_e": 2.84}, "O": {"coordination": 2.9, "bond_A": 2.123, "bader_charge_e": -1.32}}, "mean_anion_shifts_from_fluorite_A": {"tetragonal_along_a": 0.321, "polar_along_c": -0.135, "antipolar_along_c": -0.108}}, "gap_eV": {"r²SCAN+rVV10": 3.64, "HSE06": 4.73}}}, "with the layers changing roles": {"motion": "The spacer layers turn polar as the polar ones turn into spacers. Halfway is the Pbcn structure, or the tetragonal one where the antipolar shift vanishes.", "barrier_meV_per_formula_unit": null, "polarisation_uC_per_cm2": {"r²SCAN+rVV10": 37.8, "PBEsol": 39.5, "LDA": 47.8}, "reversed_state's_energy_meV_per_formula_unit": {"r²SCAN+rVV10": -7.0, "PBEsol": -7.2, "LDA": -7.5}, "no_field": "The r²SCAN+rVV10 band left this route.", "antipolar_shift_near_halfway_A": {"r²SCAN+rVV10": 0.07, "PBEsol": 0.07, "LDA": 0.03}, "r²SCAN+rVV10": {"anions'_mean_travel_against_the_cations_A": 0.422, "effective_charge_of_an_anion_over_that_travel_e": -1.99, "images": {"charge_switched_uC_per_cm2": [0.0, 9.0, 19.8, 33.7, 44.8, 53.6, 45.0, 50.0, 55.3, 61.3, 65.9, 71.0, 75.6], "energy_meV_per_formula_unit": [0.0, 1.7, -1.0, -3.7, 6.2, 8.4, 12.8, 9.0, 7.9, 4.7, 0.7, -4.7, -7.0], "largest_force_left_eV_per_A": 0.06}}, "top": {"r²SCAN+rVV10": {"a_b_c_A": [5.404, 5.132, 5.164], "volume_per_cation_site_A3": 35.8, "by_element": {"La": {"coordination": 7.2, "bond_A": 2.406, "bader_charge_e": 2.16}, "Zr": {"coordination": 5.9, "bond_A": 2.123, "bader_charge_e": 2.69}, "Nb": {"coordination": 5.2, "bond_A": 1.968, "bader_charge_e": 2.85}, "O": {"coordination": 2.8, "bond_A": 2.11, "bader_charge_e": -1.32}}, "mean_anion_shifts_from_fluorite_A": {"tetragonal_along_a": 0.36, "polar_along_c": -0.086, "antipolar_along_c": 0.151}}, "gap_eV": {"r²SCAN+rVV10": 3.62, "HSE06": 4.72}}}, "across the cation planes": {"motion": "The threefold oxygens go on through a plane of cations, by the Pbcm structure. That moves charge the opposite way to the other two routes.", "no_band_to_a_reversed_state": "In r²SCAN+rVV10 the reversed state relaxed to a structure nearer to the tetragonal phase. It ended 0.28 Å rms from the pure tetragonal phase, with 0 atoms over 0.7 Å from its sites, and 13% of the way to the antipolar phase."}}, "lowest_free_path_found": {"search": "PET-MAD relaxed 12 paths, towards 2 reversed states. The one that was kept, by its r²SCAN+rVV10 top, began as the route by the tetragonal structure, taken as a moving front. It has 2 high summits in PET-MAD, of which r²SCAN+rVV10 refined 1.", "barrier_meV_per_formula_unit": null}, "changes": {"from": "ZrO2, stress-free", "the barrier to uniform reversal by the tetragonal structure, in meV per formula unit": {"r²SCAN+rVV10": -28.6, "PBEsol": -28.3, "LDA": -30.6, "HSE06": -20.9, "methods_agree_on_the_sign": "yes among these, but the polar phase isn't kept in r²SCAN"}, "the polarisation that reverses by the tetragonal structure, in μC/cm²": {"r²SCAN+rVV10": -15.9, "PBEsol": -15.0, "LDA": -11.1, "methods_agree_on_the_sign": "yes among these, but the polar phase isn't kept in r²SCAN"}}, "r²SCAN+rVV10_structure_at_the_top_by_the_tetragonal_structure": {"cell_A": [[10.657, 0.0, 0.0], [0.0, 10.294, 0.0], [0.0, 0.0, 10.307]], "fractional_positions": {"La": "0.0000 0.9962 0.0143; 0.5042 0.2514 0.2640; 0.5025 0.5105 0.5246; 0.7495 0.7427 0.0084", "Zr": "0.9928 0.0077 0.5175; 0.0041 0.2470 0.2695; 0.0112 0.2484 0.7681; 0.0034 0.4912 0.0158; 0.0028 0.5060 0.5108; 0.0014 0.7521 0.2676; 0.0121 0.7377 0.7626; 0.2611 0.0016 0.2699; 0.2537 0.0072 0.7707; 0.2441 0.2441 0.0229; 0.2400 0.2466 0.5229; 0.2575 0.5024 0.7741; 0.2468 0.7407 0.0246; 0.2376 0.7600 0.5232; 0.4957 0.0028 0.0177; 0.4925 0.0052 0.5225; 0.5056 0.2433 0.7714; 0.4866 0.5017 0.0207; 0.5061 0.7577 0.2691; 0.7639 0.0082 0.2722; 0.7609 0.0036 0.7671; 0.7445 0.2434 0.0202; 0.7398 0.2328 0.5278; 0.7477 0.7537 0.5094", "Nb": "0.2613 0.5132 0.2812; 0.5051 0.7555 0.7735; 0.7651 0.5066 0.2674; 0.7652 0.4900 0.7564", "O": "0.1507 0.1175 0.1507; 0.1017 0.1320 0.3972; 0.1450 0.1155 0.6387; 0.1205 0.1326 0.8819; 0.0808 0.3437 0.1140; 0.1655 0.3796 0.3727; 0.0873 0.3621 0.6212; 0.1622 0.3728 0.8812; 0.1636 0.5896 0.1386; 0.1071 0.6249 0.3869; 0.1532 0.6172 0.6411; 0.1024 0.6216 0.8963; 0.1042 0.8346 0.1295; 0.1592 0.8749 0.3791; 0.0830 0.8624 0.6208; 0.1625 0.8635 0.8717; 0.3875 0.1204 0.1313; 0.3487 0.1294 0.4006; 0.3964 0.1383 0.6429; 0.3595 0.1234 0.8913; 0.3313 0.3922 0.1250; 0.3957 0.4135 0.3613; 0.3329 0.3854 0.6303; 0.4152 0.3842 0.8721; 0.4016 0.6304 0.1494; 0.3429 0.6507 0.3865; 0.3933 0.6574 0.6624; 0.3475 0.6190 0.9044; 0.3419 0.8810 0.1295; 0.4154 0.8953 0.3746; 0.3318 0.9031 0.6195; 0.4059 0.8716 0.8746; 0.6490 0.0996 0.1350; 0.6174 0.1218 0.4088; 0.6398 0.1027 0.6471; 0.6055 0.1303 0.8969; 0.5864 0.3466 0.0841; 0.6818 0.3831 0.3761; 0.6065 0.3445 0.6324; 0.6774 0.3776 0.8636; 0.6485 0.5849 0.1468; 0.6158 0.6400 0.3842; 0.6737 0.6154 0.6510; 0.5837 0.6282 0.8828; 0.5814 0.8545 0.1169; 0.6622 0.8742 0.3703; 0.5730 0.8391 0.6135; 0.6412 0.8781 0.8537; 0.8836 0.1488 0.1495; 0.8602 0.1351 0.3963; 0.8940 0.1426 0.6418; 0.8528 0.1301 0.8872; 0.8291 0.3959 0.1275; 0.9231 0.3994 0.3638; 0.8460 0.3970 0.6213; 0.9153 0.3734 0.8784; 0.9126 0.6206 0.1416; 0.8524 0.6324 0.3791; 0.9116 0.6497 0.6150; 0.8615 0.6052 0.8621; 0.8521 0.8829 0.1466; 0.9139 0.8862 0.3791; 0.8234 0.9107 0.6011; 0.8967 0.8687 0.8475"}}, "notes_on_the_results": {"doubts": ["The cell that is listed as the polar phase is strongly distorted, and lies 45% of the way to the tetragonal phase. The other energies count from it.", "In r²SCAN, the polar phase distorted past our own limits for counting it as that phase, or changed its variant. It ended 0.34 Å rms from the pure polar phase, with 3 atoms over 0.7 Å from its sites, and 48% of the way to the tetragonal phase.", "A force of 0.06 eV/Å is left in the top of the route with the layers changing roles.", "In r²SCAN+rVV10 the band with the layers changing roles doubles back, so its top (13.0 meV per formula unit) isn't counted as this route's barrier, and nor are the other methods'.", "The structure found as the free path's top lies no higher than an end of its path in r²SCAN+rVV10 (-4.8 meV per formula unit), so no barrier is given.", "r²SCAN+rVV10 found no saddle near the free path's top, which was only relaxed across PET-MAD's path, and wasn't relaxed in other functionals.", "The free path's top lies at 0.08 eV a cell in PET-MAD and -0.16 in r²SCAN+rVV10, where an atom has moved 0.61 Å from the path. So the search is a poor guide here, and it wasn't tested that this saddle still joins the two states."]}, "run_times": ["tighter r²SCAN+rVV10 relaxations of the phases in our DFT code, 11 runs (96 atoms): 45 to 318 s each on 8 vCPUs (AMD EPYC, Intel Xeon).", "one route's r²SCAN+rVV10 relaxations and elastic bands in our DFT code, with starts and steps from PET-MAD, 5 runs (96 atoms): 850 to 3,205 s each on 8 vCPUs (AMD EPYC, Intel Xeon).", "a search for paths with PET-MAD, and its r²SCAN+rVV10 saddles in our DFT code, 2 runs (96 atoms): 926 to 958 s each on 16 vCPUs (Intel Xeon).", "r²SCAN+rVV10 single points in our DFT code, with a search for lower electronic states and Bader charges (96 atoms): 883 s on 16 vCPUs (AMD EPYC).", "the phases, bands and saddle relaxed again in r²SCAN, in our DFT code, with steps from PET-MAD (96 atoms): 553 s on 8 vCPUs (Intel Xeon).", "tighter r²SCAN relaxations of the phases in our DFT code (96 atoms): 302 s on 8 vCPUs (Intel Xeon).", "r²SCAN single points in our DFT code, with a search for lower electronic states (96 atoms): 114 s on 16 vCPUs (AMD EPYC).", "the phases, bands and saddle relaxed again in PBEsol, in our DFT code, with steps from PET-MAD (96 atoms): 3,844 s on 8 vCPUs (Intel Xeon).", "tighter PBEsol relaxations of the phases in our DFT code (96 atoms): 482 s on 8 vCPUs (Intel Xeon).", "PBEsol single points in our DFT code, with a search for lower electronic states (96 atoms): 257 s on 8 vCPUs (Intel Xeon).", "the phases, bands and saddle relaxed again in LDA, in our DFT code, with steps from PET-MAD (96 atoms): 3,639 s on 8 vCPUs (Intel Xeon).", "tighter LDA relaxations of the phases in our DFT code (96 atoms): 137 s on 8 vCPUs (AMD EPYC).", "LDA single points in our DFT code, with a search for lower electronic states (96 atoms): 337 s on 8 vCPUs (Intel Xeon).", "HSE06 single points in our DFT code, with a search for lower electronic states (96 atoms): 1,380 s on 16 vCPUs (AMD EPYC).", "r²SCAN+rVV10 single points in our DFT code, with a search for lower electronic states and Berry phases (96 atoms): 2,965 s on 16 vCPUs (Intel Xeon).", "PBEsol single points in our DFT code, with a search for lower electronic states and Berry phases (96 atoms): 434 s on 8 vCPUs (AMD EPYC).", "LDA single points in our DFT code, with a search for lower electronic states and Berry phases (96 atoms): 366 s on 8 vCPUs (Intel Xeon).", "r²SCAN+rVV10 single points in our DFT code, with a search for lower electronic states (96 atoms): 88 s on 16 vCPUs (AMD EPYC 9R45)."]}